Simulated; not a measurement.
{"formula": "Cu4Zn4Al", "space_group": "I4/mmm", "property": "optical response and colour of a metal", "method": {"name": "r²SCAN", "program": "dft", "known_error": "In our tests on 21 metals, its reflectance near 633 nm missed the measured one by 4 percentage points in the median, but by 19 to 28 in copper, TiN and AuAl₂, and in an earlier test by 38 in VN."}, "notes": ["The spectrum is that of independent particles, without local fields or spin–orbit coupling. The free electrons' damping isn't calculated, but taken as 0.1 eV. The transitions between bands are smeared by 0.1 eV, and their lifetimes, which would smooth peaks and dips, are left out.", "A reflectance is a flat surface's at normal incidence, and the colour is that of its mirror reflection in daylight. They and ε are means over polarisations. The film is free-standing and has that mean ε, and the sunlight is AM1.5G. The sphere is far smaller than the wavelength, and a value for a range is a mean over photon energy.", "r²SCAN puts the filled d bands of Cu too high, so any transitions from them begin too low, in a true metal by some tenths of an eV.", "The lowest plasmon is taken as the first energy at which ε₁ rises through zero with an ε₂ under 2, or under 5 if that zero is sharp. The strongest peak of energy loss can lie far higher. Over 8 eV ε₁ often grazes zero, so the plasmon can be many eV wide, and another zero could have counted. Its energy hasn't been tested against measurement."], "values": {"unscreened_plasma_energy_of_free_electrons_eV": 8.77, "least_unscreened_plasma_energy_over_polarisations_eV": 8.57, "polarisation_of_plasmon_and_onset": "none, as they are those of the mean ε", "lowest_plasmon_eV": 12.91, "interband_onset_eV": null, "reflectance_percent": {"450 nm": 69, "550 nm": 69, "633 nm": 72, "650 nm": 72}, "permittivity_at_633_nm": {"ε1": -17, "ε2": 22}, "interband_ε2": {"0.5 eV": 44, "0.75 eV": 16, "1 eV": 6.2, "1.25 eV": 4.9, "1.5 eV": 18, "2 eV": 20, "3 eV": 9.3, "5 eV": 6.2}, "plasmonic_quality_−ε1/ε2_at_633_nm": 0.76, "colour_CIELAB": {"L*": 87, "a*": 1, "b*": 0, "C*": 1}, "sunlight_absorbed_by_an_opaque_piece_percent": 23, "daylight_through_a_10_nm_film_percent": 20, "width_of_hyperbolic_range_eV": 0.0, "absorption_of_a_small_sphere_in_water_um2_per_um3": {"400 to 700 nm": 14, "700 to 1350 nm": 3.5}, "mean_interband_ε2_from_800_to_2500_nm": 14}, "structure": {"cell": {"a": 7.793, "c": 3.786}, "sites": [["Cu", "8i", 0.3345, 0, 0], ["Zn", "8h", 0.3297, 0.3297, 0], ["Al", "2a", 0, 0, 0]], "relaxed_in": "r²SCAN", "starting_structure": "a calculated one from the Alexandria database"}, "ground_state": {"method": "r²SCAN", "program": "dft", "energy_above_hull_meV_per_atom": 80, "magnetic_order": "none"}, "notes_on_the_results": {"notes": ["The free electrons' plasma energy is 8.77 eV (8.9 across c and 8.6 along c). With the transitions between bands, the lowest plasmon lies at 12.91 eV, where the mean ε₁ rises through zero and ε₂, with the free electrons' part, is 1.2.", "Up to 8 eV, the mean ε₂ of the transitions between bands has a local peak of 24 at 1.8 eV. It is already over 1 at 0.3 eV, the lowest energy that is looked at, so no onset is given. A clear window, in which it stays under 1 just above the plasmon, is looked for only where the plasmon lies under 5 eV.", "At 633 nm, depending on the polarisation, it reflects 73% across c and 70% along c, a contrast of 3 points.", "The absorption of a small sphere of it in water has no strong, clear peak between 0.5 and 5 eV, but rises to 80 μm² per μm³ by 5 eV. The sphere's plasmon needs ε₁ near −3.5 and a small ε₂."]}, "run_times": {"this_property": ["r²SCAN single point with independent-particle optics (9 atoms, 648 k-points, 102 bands, k·p interpolation between the k-points): 57 s on 4 vCPUs (AMD EPYC)."]}}